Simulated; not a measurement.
{"formula": "KCuZrF7", "space_group": "Cmcm", "property": "altermagnetism and spin splitting", "method": {"name": "r²SCAN+U (U = 3 eV on Cu)", "program": "dft", "known_error": "Its classing of a given order agreed with a second analysis for all 137 antiferromagnets in our tests, so it is as sure as the calculated order and structure."}, "notes": ["The remaining notes are on the crystal's structure and ground state.", "In our tests on five chlorides and bromides, the gap in r²SCAN with a U was up to 1.5 eV too narrow. We have tested no fluoride, whose gap may be several eV too narrow.", "r²SCAN+U can choose the wrong magnetic order, or give one to a crystal that really has none."], "values": {"is_altermagnet": false, "largest_spin_moment_within_a_sphere_μB": 0.8, "best_other_order_less_best_altermagnet_meV_per_magnetic_atom": -22}, "structure": {"cell": {"a": 8.272, "b": 12.761, "c": 10.089}, "sites": [["K", "8g", 0.2378, 0.0995, 0.25], ["Cu", "8f", 0, 0.1346, 0.5709], ["Zr", "8f", 0, 0.3658, 0.069], ["F", "4a", 0, 0, 0], ["F", "4c", 0, 0.9212, 0.25], ["F", "8f", 0, 0.2058, 0.1116], ["F", "8f", 0, 0.2776, 0.6147], ["F", "8f", 0, 0.4744, 0.6133], ["F", "8g", 0.1415, 0.365, 0.25], ["F", "16h", 0.2333, 0.373, 0.0136]], "relaxed_in": "r²SCAN+U (U = 3 eV on Cu)", "starting_structure": "a measured one from the Crystallography Open Database"}, "ground_state": {"method": "r²SCAN+U", "program": "dft", "energy_above_hull_meV_per_atom": 4, "magnetic_order": "antiferromagnetic"}, "notes_on_the_results": {"notes": ["In the calculated order, spins are opposed in all of the Cu–Cu pairs at 3.61 Å and in all at 3.72 Å. The real crystal's pattern can be another.", "It isn't an altermagnet, since an inversion takes one spin's atoms to the other's, which makes the two spins' bands the same at every k-point. Of the orders that were searched, the best altermagnet lies 22 meV per Cu higher. That compares the best order of each sort on the structure and k-points of the search's rougher runs, and so leaves out what each gains by relaxing."]}}